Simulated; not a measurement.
{"formula": "YAgSi", "space_group": "P2_1/m", "property": "plasma frequency and Fermi velocity", "method": {"name": "r²SCAN", "program": "The DFT code and BoltzTraP2 26.3.1", "known_error": "In our tests on 28 metals, its plasma frequencies missed the measured ones by 13% in the median and were mostly too high, most of all in the magnets Fe and FeSn, at 1.7 and 2.6 times the measured."}, "notes": ["BoltzTraP2 interpolated the bands from 3184 irreducible k-points. The sums over the Fermi surface are at 300 K, without spin–orbit coupling. The plasma frequency is Drude's, unscreened. All electrons are taken to have one mean free path λ, which isn't calculated. Correlations that make electrons heavier are left out."], "caution": "Some of these results are doubtful; see the notes after them.", "values": {"plasma_frequency_eV": 1.1, "rms_fermi_velocity_1e5_m_per_s": 3.24, "resistivity_times_mean_free_path_1e-16_ohm_m2": 139, "lowest_plasma_frequency_eV": 0.76, "highest_plasma_frequency_eV": 1.52, "resistivity_times_mean_free_path_along_best_axis_1e-16_ohm_m2": 79.5, "resistivity_times_mean_free_path_along_worst_axis_1e-16_ohm_m2": 242}, "structure": {"cell": {"a": 7.074, "b": 4.216, "c": 12.063, "beta": 90.36}, "sites": [["Y", "2e", 0.0222, 0.25, 0.2055], ["Y", "2e", 0.5219, 0.25, 0.1247], ["Y", "2e", 0.6609, 0.25, 0.4202], ["Ag", "2e", 0.005, 0.25, 0.5888], ["Ag", "2e", 0.1482, 0.25, 0.9589], ["Ag", "2e", 0.6409, 0.25, 0.705], ["Si", "2e", 0.2477, 0.25, 0.4118], ["Si", "2e", 0.2657, 0.25, 0.7497], ["Si", "2e", 0.7591, 0.25, 0.9205]], "relaxed_in": "r²SCAN", "starting_structure": "a calculated one from the Alexandria database"}, "ground_state": {"method": "r²SCAN", "program": "dft", "energy_above_hull_meV_per_atom": 0, "magnetic_order": "none"}, "notes_on_the_results": {"notes": ["The plasma frequency is 1.52 eV along b, 0.87 at 2° from [10−1] and 0.76 at 27° from [101], with a root mean square of 1.10. On their own k-mesh, these sums have 0.089 states per eV and atom at the Fermi level.", "The resistivity times λ is 79.5 × 10⁻¹⁶ Ω m² along b, 208 at 13° from [10−1] and 242 at 16° from [101], with a harmonic mean of 139.", "In this method it has few carriers, whose number rests on a slight overlap of the bands, so these figures are only rough."]}, "run_times": {"this_property": ["r²SCAN single point with band energies, 13 runs (18 atoms, 120 k-points): from 10 s (bands at 64 k-points) to 1.8 min (bands at 796 k-points) on 16 vCPUs, summing to 9.7 min.", "BoltzTraP2, band interpolation and Boltzmann transport, 4 runs (18 atoms): from 2 s (6 bands, 64 irreducible k-points) to 7 s (7 bands, 1,176 irreducible k-points) on 4 vCPUs (Intel Xeon), summing to 14 s.", "BoltzTraP2, band interpolation and Boltzmann transport (18 atoms, 7 bands, 3,184 irreducible k-points): 20 s on 32 vCPUs (AMD EPYC).", "Together these used 2.8 vCPU-hours."]}}